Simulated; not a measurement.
{"formula": "MgGeF6", "space_group": "Fm-3m", "property": "dielectric response", "method": {"name": "r²SCAN perturbation theory, at 0 K", "program": "dft", "known_error": "In our tests against measurements, in r²SCAN, electronic permittivities of main-group and closed-shell compounds were typically 4% too high (65 crystals)."}, "notes": ["The indices and the reflectance, at normal incidence, hold well below the gap and above the vibrations, and the polarisability is by Clausius and Mossotti's relation.", "Tensors have x along a and y in the plane of a and b, and a Born tensor is that of the atom at its site's listed position, with a row for each direction of the field.", "The listed frequencies are harmonic, at Γ and transverse, with each degenerate set given once, and a negative one is imaginary. Stability away from Γ wasn't calculated.", "The remaining notes are on the crystal's structure and ground state.", "The gap of a halide in r²SCAN is typically 25 to 35% too narrow, by our tests."], "caution": "Some of these results are doubtful; see the notes after them.", "structure": {"cell": {"a": 7.533}, "sites": [["Mg", "4a", 0, 0, 0], ["Ge", "4b", 0.5, 0.5, 0.5], ["F", "24e", 0.262, 0, 0]], "relaxed_in": "r²SCAN", "starting_structure": "a calculated one from the Open Quantum Materials Database"}, "values": {"static_permittivity": null, "electronic_permittivity": 1.88, "ionic_permittivity": null, "refractive_index": 1.37, "principal_refractive_indices": [1.37, 1.37, 1.37], "birefringence": 0.0, "reflectance_below_the_gap": 0.024, "electronic_polarisability_Å3_per_formula_unit": 5.77, "static_permittivity_tensor": null, "electronic_permittivity_tensor": [[1.88, 0, 0], [0, 1.88, 0], [0, 0, 1.88]], "born_charges_e": [{"site": "Mg", "mean": 2.25}, {"site": "Ge", "mean": 3.58}, {"site": "F", "mean": -0.97, "tensor": [[-1.61, 0, 0], [0, -0.65, 0], [0, 0, -0.65]]}], "infrared_active_frequencies_cm-1": [265, 397, 639], "permittivity_that_each_adds": null, "other_optical_frequencies_cm-1": [-60, 199, 319, 505, 705], "highest_polar_longitudinal_frequency_cm-1": 729}, "ground_state": {"method": "r²SCAN", "program": "dft", "energy_above_hull_meV_per_atom": 14, "magnetic_order": "none"}, "notes_on_the_results": {"notes": ["The static permittivity is too unsure to count as a result. A vibration at Γ is imaginary, at 60i cm⁻¹, so in r²SCAN the crystal would distort, unless zero-point motion or heat holds it. The ions' response holds only at a minimum. Moving the atoms along the vibration at 60i cm⁻¹ would lower the space group to I4/m, R-3 or C2/m, or further, depending on how its components are combined. As calculated, the static permittivity would be 4.49.", "The lowest optical vibration's kinetic energy is 100% F, and the highest one's 100% F.", "The structure's symmetry forbids piezoelectricity.", "The remaining notes are on the crystal's structure and ground state.", "The crystal lies 14 meV per atom above another structure of this formula, one built by analogy with a form of MgSnF₆, in space group R-3."]}, "run_times": {"this_property": ["r²SCAN DFPT Γ-point phonons, permittivity and Born charges with their ground state (8 atoms, 5×5×5 k-mesh, further k-points of its own for the field's response): 38 s on 4 vCPUs (Intel Xeon)."]}}